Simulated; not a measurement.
{"formula": "Sc2Pd2Bi", "space_group": "P4/mbm", "property": "Bader charges", "method": {"name": "r²SCAN, with Bader's analysis of the density", "program": "our DFT code", "known_error": "In our tests on over 100 crystals, our DFT code's and VASP's mean charges of an element differed by 0.01 e in the median, and by about 0.3 e at most, in perchlorates, where our DFT code's match a calculation with all the electrons."}, "notes": ["A Bader charge is not an oxidation state: in a salt it's usually smaller, and in an alloy it also counts how the atoms share the space.", "Our own script averages the atoms' charges, and gives any maximum of the density on a bond between two like atoms of a non-metal or metalloid to those atoms.", "Electrons between the atoms, as in an electride, count as an atom's unless the density has a maximum there.", "The values leave out spin–orbit coupling."], "values": {"mean_charges_e": {"Sc": 1.59, "Pd": -1.33, "Bi": -0.51}, "mean_basin_volumes_Å3": {"Sc": 11.3, "Pd": 23.6, "Bi": 29.1}}, "structure": {"cell": {"a": 7.65, "c": 3.381}, "sites": [["Sc", "4g", 0.1644, 0.6644, 0], ["Pd", "4h", 0.3724, 0.8724, 0.5], ["Bi", "2b", 0, 0, 0.5]], "relaxed_in": "r²SCAN", "starting_structure": "a calculated one from the Open Quantum Materials Database"}, "ground_state": {"method": "r²SCAN", "program": "our DFT code", "energy_above_hull_meV_per_atom": 91, "magnetic_order": "none"}, "run_times": {"this_property": ["Our DFT code, r²SCAN single point with Bader charges (10 atoms, 450 k-points): 30 s on 4 vCPUs (AMD EPYC)."]}}